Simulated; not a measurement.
{"formula": "K2SrF4", "space_group": "Pbam", "property": "Bader charges", "method": {"name": "r²SCAN, with Bader's analysis of the density", "program": "our DFT code", "known_error": "In our tests on over 100 crystals, our DFT code's and VASP's mean charges of an element differed by 0.01 e in the median, and by about 0.3 e at most, in perchlorates, where our DFT code's match a calculation with all the electrons."}, "notes": ["A Bader charge is not an oxidation state: in a salt it's usually smaller, and in an alloy it also counts how the atoms share the space.", "Our own script averages the atoms' charges, and gives any maximum of the density on a bond between two like atoms of a non-metal or metalloid to those atoms.", "The remaining notes are on the crystal's structure and ground state.", "The gap of a halide in r²SCAN is typically 25 to 35% too narrow, by our tests."], "structure": {"cell": {"a": 6.427, "b": 10.79, "c": 3.814}, "sites": [["K", "4g", 0.0594, 0.3183, 0], ["Sr", "2b", 0, 0, 0.5], ["F", "4g", 0.2246, 0.0421, 0], ["F", "4h", 0.1541, 0.7988, 0.5]], "relaxed_in": "r²SCAN", "starting_structure": "a calculated one from the Alexandria database"}, "values": {"mean_charges_e": {"K": 0.88, "Sr": 1.69, "F": -0.86}, "mean_basin_volumes_Å3": {"K": 19.3, "Sr": 17.4, "F": 18.0}}, "ground_state": {"method": "r²SCAN", "program": "our DFT code", "energy_above_hull_meV_per_atom": 42, "magnetic_order": "none"}, "notes_on_the_results": {"notes": ["The basins leave out 3% of the cell, where the density is under 0.001 electrons per bohr³."]}, "run_times": {"this_property": ["Our DFT code, r²SCAN single point with Bader charges (14 atoms, 144 k-points): 19 s on 4 vCPUs (Intel Xeon)."]}}